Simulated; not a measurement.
{"material": "amorphous SiO₂/largely crystalline HfO₂ with an oxide layer of 75% Lu and 25% Ti", "family": "dipole layers between amorphous silica and largely crystalline hafnia", "design": {"dopant": "Lu", "codopant": "Ti", "share": 25}, "added_cations_1e14_per_cm2": {"Lu": 5.44, "Ti": 1.81}, "method": "Learned potentials made this structure. NEP89 quenched the two films, and PET-MAD relaxed them, and then, with every mass set to 25 u, melted the middle of the stack at 5000 K, held it at 3200 K for 4.5 ps, cooled it to 1400 K in 9 ps and then to 100 K, and relaxed it. r²SCAN at 500 eV (PAW, Γ point, dipole correction) then relaxed it for up to 12 steps, towards 0.12 eV/Å. Atoms tagged 0 stayed where the potentials put them, and those tagged 2 moved as one body. The undoped stacks' and crystalline oxides' values were calculated beforehand in the DFT code, with the same PAW files. A threshold shift is the vacuum step of a blank, which is the same stack with a layer of HfO₂, less this stack's.", "check_against_measurements": "This method missed its check: for six elements, differences between mean shifts were 0.32 V off, where 0.25 was allowed and predicting no change gives 0.44. That supports a large change's direction, and not its size. The other quantities are unchecked. No measured shift was compared for Lu. Measured with Ti alone, in other stacks: about +0.25 V for 1 nm of its oxide (Maeng et al., Applied Physics Letters 96, 082905, 2010).", "limits": "There is no silicon channel, gate metal or fixed charge, and the layer was put at the interface by hand. The potentials have no explicit long-range electrostatics. PET-MAD's energies favour large dipoles more than r²SCAN's do, so it probably exaggerates differences between layers. The slab's free faces can set its gap. The melt's height is fixed by an assumed volume for each oxide, which the added thickness mostly repeats.", "note": "This is one small glass. Its step scatters from glass to glass by 0.6 to 1.2 V, depending on the layer, so only the mean of many is a prediction. A state's shares are as the DFT code divides it among the atoms, and another division would give other shares.", "zero_of_the_shifts": "The blank only adds HfO₂ to HfO₂, which should shift nothing, yet its vacuum step lies 0.26 ± 0.05 V from that of the stack with no layer, for an unknown cause. So the zero of these shifts is unsure by about that much, and those from the blank were mostly more negative than the measured ones. This layer's mean shift is negative from the blank and positive from the stack with no layer, so the calculation doesn't show which way it moves a threshold.", "threshold_shift_of_all_cells_V": {"mean": -0.221, "standard_error": 0.071, "cells": 128, "mean_from_the_stack_with_no_layer": 0.044}, "r2SCAN": {"vacuum_step_hafnia_less_silica_eV": -3.577, "slab_gap_eV": 1.842, "highest_filled_state_shares": {"O": 0.95, "Si": 0.05, "Hf": 0.0, "Lu": 0.0, "Ti": 0.0}, "lowest_empty_state_shares": {"O": 0.2, "Si": 0.0, "Hf": 0.03, "Lu": 0.01, "Ti": 0.76}, "threshold_shift_V": 2.829, "largest_force_left_eV_per_angstrom": 0.11, "dopants": {"Lu": {"effective_coordination_number": 4.9, "oxygen_bond_angstrom": 2.179, "share_of_its_oxygens_on_Si": 0.43, "share_of_its_oxygens_on_Hf": 0.52}, "Ti": {"effective_coordination_number": 5.26, "oxygen_bond_angstrom": 1.93, "share_of_its_oxygens_on_Si": 0.09, "share_of_its_oxygens_on_Hf": 0.91}}, "Si_O_Si_bridges": 44, "oxygens_on_one_Si": 9, "O_O_bonds": 0}, "structure_from_the_learned_potentials": {"cell_angstrom": [10.5, 10.5, 29.0], "elements": "O Si Si O Si Si O O O O O O O O Si Si O Si O O Si O Si O O O O O O O O O Si Si Si Si O Si O O O O O O O O O Si Si Si O O Si O Si Si Si O O Si O Si O O O O O O O O Si O O O O Hf O Hf Hf O O Hf O O Hf O O O O O O O O O Hf O O O O Hf Hf O Hf Hf Hf O O Hf O Hf O O Hf Hf Hf O Hf O Hf Hf O Hf O O O O O O O O O O O O Hf O O Hf O O Hf Hf O O Lu O O O Ti O Lu Lu Ti O O Lu O O Lu O O O O Lu O", "tags": "001111010100100111101010100001111000001110011111100001000101111000001001212112212111211222221112121212211222212222211212111111122121111222211212111111111111111111111", "positions_angstrom": [[3.792, 8.636, 7.682], [7.759, 6.128, 5.949], [9.423, 1.16, 9.425], [8.919, 1.086, 13.054], [0.087, 8.737, 9.028], [1.157, 9.35, 11.901], [2.529, 9.743, 5.753], [4.028, 5.055, 9.847], [0.84, 8.974, 7.556], [9.751, 7.334, 9.035], [9.82, 1.981, 8.085], [0.315, 0.647, 6.065], [1.011, 8.702, 10.426], [5.934, 2.507, 5.659], [5.158, 8.145, 8.423], [8.828, 9.974, 13.258], [7.963, 3.41, 11.989], [3.228, 1.062, 9.06], [7.482, 9.205, 13.048], [5.305, 6.587, 8.041], [1.388, 1.862, 11.193], [7.894, 6.068, 7.56], [4.615, 5.219, 11.355], [7.062, 10.428, 5.613], [6.376, 3.155, 9.773], [6.581, 5.103, 5.501], [7.075, 1.338, 7.811], [5.059, 8.904, 5.376], [7.426, 7.683, 5.54], [5.21, 8.484, 10.006], [10.165, 9.243, 12.669], [5.78, 0.581, 10.499], [7.327, 4.147, 10.64], [0.003, 4.905, 6.088], [1.467, 10.311, 6.838], [2.9, 5.617, 5.882], [6.392, 8.9, 7.681], [5.436, 4.038, 5.966], [4.028, 3.958, 12.267], [4.08, 6.565, 12.003], [7.966, 1.334, 10.009], [0.161, 3.307, 5.935], [8.515, 2.015, 5.762], [6.247, 5.204, 11.262], [1.584, 0.414, 11.974], [10.438, 1.771, 10.542], [2.569, 2.127, 10.123], [7.85, 2.384, 13.224], [6.377, 1.564, 9.282], [7.073, 1.446, 6.192], [10.377, 5.223, 7.687], [4.625, 1.343, 8.39], [3.629, 8.592, 6.046], [8.522, 4.948, 9.786], [6.535, 8.962, 6.042], [9.963, 1.967, 6.464], [4.356, 5.309, 8.306], [1.47, 3.081, 12.272], [9.2, 5.596, 5.367], [2.73, 3.6, 13.174], [3.327, 10.213, 9.997], [4.74, 9.889, 10.705], [9.677, 10.054, 9.221], [1.372, 5.433, 5.414], [4.016, 4.548, 5.295], [2.956, 5.472, 7.507], [5.168, 4.098, 7.581], [2.117, 0.875, 7.911], [8.33, 2.869, 14.698], [3.246, 7.139, 5.474], [9.157, 5.873, 8.54], [6.357, 1.731, 13.411], [4.264, 7.473, 23.705], [9.373, 1.464, 17.708], [0.766, 10.287, 23.66], [6.109, 0.062, 19.489], [4.288, 9.23, 19.964], [0.766, 3.667, 22.17], [4.266, 8.919, 22.183], [7.4, 7.221, 16.543], [6.018, 5.082, 21.689], [2.348, 5.22, 19.617], [7.782, 9.218, 20.01], [5.062, 9.61, 14.838], [4.265, 3.666, 22.172], [5.85, 6.884, 14.38], [2.524, 9.42, 17.971], [6.017, 10.332, 21.699], [0.765, 5.032, 23.645], [7.763, 10.286, 23.66], [7.768, 5.034, 23.645], [2.516, 5.081, 21.689], [4.221, 4.234, 19.881], [4.501, 9.809, 12.335], [2.624, 0.174, 19.514], [7.763, 2.229, 23.701], [0.789, 9.213, 20.021], [7.763, 7.473, 23.704], [6.404, 3.927, 17.937], [6.014, 6.329, 23.275], [7.895, 7.856, 18.345], [4.263, 2.227, 23.703], [0.766, 8.92, 22.185], [0.629, 2.796, 18.179], [6.098, 5.105, 19.586], [2.516, 2.552, 21.888], [9.516, 7.806, 21.894], [7.765, 8.92, 22.184], [9.514, 10.332, 21.704], [4.226, 8.184, 17.982], [6.014, 7.806, 21.892], [2.514, 10.333, 21.701], [9.514, 6.327, 23.275], [9.514, 1.085, 23.284], [2.515, 6.328, 23.275], [0.717, 6.441, 19.937], [9.508, 5.309, 19.582], [0.765, 2.229, 23.7], [9.586, 0.033, 19.538], [6.014, 1.081, 23.282], [4.185, 4.258, 16.609], [0.797, 7.857, 18.392], [0.799, 1.21, 19.515], [2.561, 1.884, 17.722], [0.736, 3.853, 20.045], [9.605, 6.705, 18.117], [7.754, 3.84, 20.064], [9.514, 2.554, 21.89], [4.269, 10.285, 23.657], [2.77, 6.898, 18.619], [4.266, 5.032, 23.646], [6.082, 9.197, 17.975], [5.504, 6.584, 18.393], [4.317, 1.424, 15.956], [4.763, 0.778, 13.868], [9.516, 5.081, 21.688], [6.013, 2.553, 21.889], [7.764, 3.668, 22.171], [2.516, 7.807, 21.893], [7.737, 6.388, 19.762], [4.68, 2.533, 17.602], [2.515, 1.083, 23.283], [7.898, 1.259, 19.831], [0.765, 7.473, 23.704], [9.632, 1.466, 15.522], [1.115, 7.442, 16.335], [1.334, 0.239, 15.42], [9.555, 9.177, 18.052], [7.862, 2.603, 18.516], [1.983, 8.57, 13.118], [6.885, 8.57, 14.977], [0.682, 8.833, 14.855], [2.35, 1.662, 15.782], [1.674, 4.541, 17.848], [4.39, 1.266, 19.37], [5.753, 5.807, 16.223], [9.155, 9.812, 14.924], [2.365, 4.731, 14.249], [4.162, 7.895, 13.495], [9.344, 3.873, 18.132], [0.826, 2.706, 16.032], [3.093, 2.133, 13.972], [6.461, 1.462, 17.85], [2.453, 5.589, 16.155], [4.002, 7.175, 16.204]]}, "structure_after_r2SCAN": {"cell_angstrom": [10.5, 10.5, 29.0], "elements": "O Si Si O Si Si O O O O O O O O Si Si O Si O O Si O Si O O O O O O O O O Si Si Si Si O Si O O O O O O O O O Si Si Si O O Si O Si Si Si O O Si O Si O O O O O O O O Si O O O O Hf O Hf Hf O O Hf O O Hf O O O O O O O O O Hf O O O O Hf Hf O Hf Hf Hf O O Hf O Hf O O Hf Hf Hf O Hf O Hf Hf O Hf O O O O O O O O O O O O Hf O O Hf O O Hf Hf O O Lu O O O Ti O Lu Lu Ti O O Lu O O Lu O O O O Lu O", "tags": "001111010100100111101010100001111000001110011111100001000101111000001001212112212111211222221112121212211222212222211212111111122121111222211212111111111111111111111", "positions_angstrom": [[3.792, 8.636, 7.682], [7.759, 6.128, 5.949], [9.398, 1.147, 9.401], [9.049, 1.19, 12.926], [0.076, 8.724, 8.986], [1.245, 9.368, 11.73], [2.529, 9.743, 5.753], [4.007, 5.054, 9.836], [0.84, 8.974, 7.556], [9.727, 7.339, 9.035], [9.82, 1.981, 8.085], [0.315, 0.647, 6.065], [1.1, 8.671, 10.298], [5.934, 2.507, 5.659], [5.158, 8.145, 8.423], [8.899, 10.068, 12.97], [8.024, 3.513, 11.927], [3.229, 1.067, 9.037], [7.523, 9.382, 12.698], [5.305, 6.587, 8.041], [1.38, 1.874, 11.105], [7.894, 6.068, 7.56], [4.634, 5.199, 11.312], [7.062, 10.428, 5.613], [6.382, 3.173, 9.764], [6.581, 5.103, 5.501], [7.075, 1.338, 7.811], [5.059, 8.904, 5.376], [7.426, 7.683, 5.54], [5.224, 8.489, 10.009], [10.22, 9.281, 12.444], [5.749, 0.632, 10.512], [7.333, 4.194, 10.585], [0.003, 4.905, 6.088], [1.467, 10.311, 6.838], [2.9, 5.617, 5.882], [6.392, 8.9, 7.681], [5.436, 4.038, 5.966], [4.128, 3.866, 12.163], [4.02, 6.477, 12.027], [7.95, 1.322, 10.012], [0.161, 3.307, 5.935], [8.515, 2.015, 5.762], [6.258, 5.256, 11.21], [1.616, 0.436, 11.887], [10.419, 1.768, 10.51], [2.58, 2.154, 10.074], [7.956, 2.471, 13.124], [6.364, 1.583, 9.265], [7.073, 1.446, 6.192], [10.377, 5.223, 7.687], [4.625, 1.343, 8.39], [3.629, 8.592, 6.046], [8.545, 4.963, 9.776], [6.535, 8.962, 6.042], [9.963, 1.967, 6.464], [4.356, 5.309, 8.306], [1.464, 3.087, 12.185], [9.2, 5.596, 5.367], [2.786, 3.551, 13.003], [3.326, 10.216, 9.978], [4.75, 9.903, 10.658], [9.675, 10.04, 9.243], [1.372, 5.433, 5.414], [4.016, 4.548, 5.295], [2.956, 5.472, 7.507], [5.168, 4.098, 7.581], [2.117, 0.875, 7.911], [8.475, 2.956, 14.582], [3.246, 7.139, 5.474], [9.157, 5.873, 8.54], [6.492, 1.789, 13.349], [4.465, 7.583, 23.295], [9.543, 1.522, 17.407], [0.968, 10.397, 23.25], [6.283, 0.143, 19.094], [4.489, 9.312, 19.547], [0.967, 3.777, 21.76], [4.468, 9.029, 21.773], [7.604, 7.243, 16.187], [6.219, 5.192, 21.279], [2.557, 5.313, 19.21], [7.995, 9.314, 19.613], [5.25, 9.644, 14.737], [4.466, 3.776, 21.763], [6.076, 6.921, 14.017], [2.729, 9.513, 17.568], [6.219, 10.442, 21.289], [0.966, 5.142, 23.236], [7.965, 10.396, 23.25], [7.969, 5.144, 23.236], [2.717, 5.191, 21.28], [4.421, 4.296, 19.472], [4.512, 9.806, 12.287], [2.804, 0.274, 19.113], [7.964, 2.339, 23.291], [0.993, 9.313, 19.626], [7.964, 7.583, 23.294], [6.612, 4.021, 17.549], [6.216, 6.439, 22.866], [8.113, 7.956, 17.945], [4.465, 2.337, 23.294], [0.967, 9.03, 21.776], [0.798, 2.86, 17.847], [6.285, 5.214, 19.164], [2.718, 2.662, 21.478], [9.717, 7.916, 21.484], [7.967, 9.03, 21.774], [9.716, 10.442, 21.294], [4.429, 8.285, 17.515], [6.216, 7.916, 21.483], [2.716, 10.443, 21.291], [9.716, 6.437, 22.866], [9.715, 1.195, 22.875], [2.716, 6.438, 22.866], [0.932, 6.527, 19.548], [9.704, 5.405, 19.177], [0.967, 2.339, 23.29], [9.761, 0.126, 19.138], [6.216, 1.191, 22.872], [4.367, 4.323, 16.268], [1.017, 7.939, 18.026], [0.96, 1.297, 19.19], [2.719, 1.938, 17.477], [0.934, 3.958, 19.666], [9.815, 6.801, 17.746], [7.945, 3.947, 19.672], [9.716, 2.664, 21.48], [4.471, 10.395, 23.247], [2.988, 6.985, 18.214], [4.468, 5.142, 23.236], [6.3, 9.267, 17.59], [5.639, 6.66, 17.984], [4.438, 1.435, 15.736], [4.913, 0.784, 13.711], [9.718, 5.191, 21.278], [6.215, 2.663, 21.479], [7.966, 3.778, 21.761], [2.717, 7.917, 21.483], [7.922, 6.483, 19.34], [4.834, 2.635, 17.295], [2.717, 1.193, 22.873], [8.065, 1.357, 19.475], [0.967, 7.583, 23.294], [9.785, 1.468, 15.223], [1.303, 7.466, 16.017], [1.406, 0.203, 15.176], [9.773, 9.269, 17.64], [8.036, 2.691, 18.151], [2.036, 8.568, 12.944], [7.071, 8.618, 14.628], [0.684, 8.822, 14.587], [2.468, 1.603, 15.534], [1.854, 4.589, 17.487], [4.581, 1.35, 19.05], [5.97, 5.824, 15.808], [9.174, 9.824, 14.652], [2.412, 4.699, 14.04], [4.222, 7.899, 13.415], [9.531, 3.954, 17.76], [0.984, 2.685, 15.74], [3.182, 2.082, 13.776], [6.614, 1.559, 17.507], [2.621, 5.65, 15.83], [4.174, 7.227, 15.758]]}, "run_times": ["melt and quench of 2 cells with the learned potential PET-MAD, 64 runs (165 atoms): 2,186 to 5,502 s each on 4 vCPUs (AMD EPYC, Intel Xeon).", "r²SCAN relaxation, 128 runs (165 atoms): 105 to 862 s each on 16 vCPUs (AMD EPYC, Intel Xeon).", "HSE06 single point, 4 runs (165 atoms): 472 to 562 s each on 16 vCPUs (AMD EPYC)."]}